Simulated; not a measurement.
{"formula": "AgIn2Sn", "space_group": "P-3m1", "property": "electric field gradients and quadrupole couplings", "method": {"name": "r²SCAN", "program": "dft", "known_error": "In our tests on 74 crystals, 83 quadrupole couplings of various elements lay typically 10% from the measured ones, and within 25% four times in five, though small ones can be far off."}, "notes": ["The gradients are for atoms at rest. Vzz is the tensor's principal value of largest size. A coupling is the size of eQVzz/h, for the isotope's tabulated quadrupole moment Q (Stone, IAEA, INDC(NDS)-0833, 2021).", "Spin–orbit coupling is left out, which can move the gradients at and beside In and Sn. In our tests it moved some heavy elements' by next to nothing, and Bi's in Bi₂Se₃ by over half.", "The remaining notes are on the crystal's structure and ground state.", "r²SCAN puts grey tin, the reference for Sn, about 0.1 eV per atom too far below white tin, the metal (against the real difference in Mehl et al., arXiv:2010.07168). So a metal's formation energy can be about 0.1 eV too high for each Sn atom, as our fit to measured intermetallics also finds, with a wide scatter. That changes its energy above the hull only where elemental Sn is a competing phase."], "caution": "Some of these results are doubtful; see the notes after them.", "structure": {"cell": {"a": 4.575, "c": 5.693}, "sites": [["Ag", "1a", 0, 0, 0], ["In", "2d", "1/3", "2/3", 0.2168], ["Sn", "1b", 0, 0, 0.5]], "relaxed_in": "r²SCAN", "starting_structure": "a calculated one from the Alexandria database"}, "values": {"sites": {"Ag": {"Vzz_1e21_V_per_m2": null}, "In": {"Vzz_1e21_V_per_m2": 3.21, "asymmetry": 0.0, "Vzz_axis": "along c", "isotope": "115In", "quadrupole_coupling_size_MHz": 59.9, "highest_NQR_line_MHz": 9.98}, "Sn": {"Vzz_1e21_V_per_m2": 3.05, "asymmetry": 0.0}}}, "ground_state": {"method": "r²SCAN", "program": "dft", "energy_above_hull_meV_per_atom": 97, "magnetic_order": "none"}, "notes_on_the_results": {"notes": ["In 10²¹ V/m², Vzz comes out as −0.02 (asymmetry 0.00) at Ag. That isn't given as a value, since it changes much with the k-points.", "By Löwdin's projections, In's p orbital along the axis of Vzz holds 0.61 electrons, and the two across it 0.64 each on average. These counts move charge from anions to cations, so they compare only between sites with like neighbours, and to about 0.03 electron. In our tests an imbalance of under 0.2 electron followed the gradient poorly.", "At Sn, a coarser mesh of k-points may change the gradient by up to a quarter, or by 0.04 × 10²¹ V/m² where it is small."]}, "run_times": {"this_property": ["r²SCAN single point with electric field gradients (4 atoms, 11,760 k-points): 24 s on 16 vCPUs (Intel Xeon).", "r²SCAN single point with electric field gradients (4 atoms, 3,888 k-points): 44 s on 4 vCPUs (Intel Xeon).", "r²SCAN single point (4 atoms, 2,304 k-points): 61 s on 4 vCPUs (Intel Xeon).", "Together these used 13 vCPU-minutes."]}}